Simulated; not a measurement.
{"film": "amorphous In–Ga–Zn oxide (In:Ga:Zn = 3:2:1)", "defect": "an oxygen vacancy", "method": "Plane-wave PAW DFT in VASP 6.6.1, with the potentials In_d, Ga_d_GW, Zn, O and H, at 450 eV, in a periodic amorphous cell of about 72 metal atoms, made self-consistent at the one k-point (¼, ¼, ¼). Each run begins with a rough one in PBEsol, which in a charged cell gives a BRMIX warning, as it starts from neutral atoms. Every run is a single point at a structure that r²SCAN relaxed in our DFT code, in a cell that a learned potential had quenched. A defect's structure is a minimum from a search about one site. It needn't be the lowest there, nor its charge the stable one. The cell has one defect for about 100 O, and a uniform background cancels any charge. Its O are matched to the perfect film's by the least movement, which also names any vacant site, and a distance from the defect is from the nearest of that site and its H. r²SCAN and LAK are meta-GGAs, and HSE06 is a screened hybrid. A quadrupole coupling, as NMR sees it, is C_Q = eQV_zz/h, where V_zz is the largest principal value in size of the electric field gradient at the nucleus, with the atoms at rest and no spin. η is that tensor's asymmetry, from 0 to 1, and near 1 the sign of C_Q means little. Q is 2.85783 for ²H, −25.58 for ¹⁷O, 772 for ¹¹⁵In, 107 for ⁷¹Ga and 122 for ⁶⁷Zn, in mb (Pyykkö, Mol. Phys. 116, 1328, 2018), the last good to 8%. The cores are frozen, so their polarisation is left out. The atoms described are any H, any hydroxyl's O, the nearest metal to any H on metal and, where electrons are trapped, the nearby metal or pair of metals whose spheres gain most s electrons in r²SCAN. Beside an H, those must also match the metals that hold the electrons in our DFT code. If that leaves no O or no metal, the most changed one is added, which is that within 4 Å whose 1s level the defect moves most, up or down. In, Ga and Zn count as bonded to O within 2.65, 2.35 and 2.5 Å, and to H within 2.45, 2.2 and 2.25, and H to O within 1.3.", "film's_making": "The film is modelled by 8 cubic, periodic and stoichiometric cells of 174 atoms, with no surface and no hydrogen of their own. A learned potential cooled each from a melt, at 10 K/ps from 1,900 to 700 K, at no pressure. r²SCAN relaxed the cells to zero pressure, though a cube keeps a shear stress of about 1 GPa, and aged them: it put a vacancy (neutral, and +2) or a proton at each O, or a hydride beside each metal atom, relaxed, undid that and relaxed again, and kept any form that was over 0.04 eV lower with no O–O or metal–metal bond. A wider search can still find lower ones. A sputtered or ALD film isn't made so, and its structure may differ.", "known_errors": "Against PySCF's r²SCAN with all electrons in 11 small molecules, the gradients at In, Ga and Zn were on average 10 to 12% too small with the usual potentials, and 2 to 4% with semicore ones, which free the next s and p shells. With either they were about 4% too small at O, and 3% too large at H. In four cells of amorphous InGaZnO₄, semicore potentials raised In's by 10%, Ga's by 9% and Zn's by 4%. No value here is corrected for that. In five defects' cells with the usual potentials, a cutoff of 600 eV or four k-points moved an element's in r²SCAN by under 1% on average. No larger cell was tried, and no second code has repeated a film.", "lab_check": "Against seven measured couplings of Zn, Ga and O in crystalline oxides and hydroxides, r²SCAN's median miss was 20%, which misses our bar of 15%, LAK's 20% and HSE06's 18%. r²SCAN's were 20 to 26% too small at three Ga, 43% at the one Zn, and up to 17% too large at three O. With semicore potentials, which we tried afterwards, its median miss was 18%. We found none at In or H, or in a film.", "series": "Quadrupole couplings: oxygen vacancies in amorphous In–Ga–Zn oxide (In:Ga:Zn = 3:2:1)", "cell": {"name": "cell 8, site 85", "atoms_with_no_defect": "In36 Ga24 Zn12 O102", "side_Å": 13.08, "film's_density_g/cm³": 6.15}, "charge": "0", "metals_about_the_vacant_site_in_the_perfect_film": "In4", "atoms_within_4_Å_of_the_defect_or_described_below,_by_their_numbers_in_this_cell,_xyz_in_Å": "the vacant site: 0.00 0.00 0.00; In 34: 0.56 1.38 0.75; In 1: 1.46 -1.45 -0.26; In 3: -0.33 0.78 -1.97; In 20: -1.86 -1.15 0.59; O 101: -2.29 0.69 -0.68; O 124: -0.45 -2.43 -0.31; O 152: 1.81 0.25 -1.89; O 161: 1.35 -1.79 1.94; O 138: -0.60 -1.16 -2.77; O 94: 0.95 1.02 2.75; O 76: -1.08 2.72 1.25; O 97: -2.39 0.27 2.10; O 99: 3.20 -0.48 0.47; Ga 51: -2.65 1.73 0.87; O 156: 0.10 2.96 -1.51; O 146: 2.37 2.45 0.36; In 28: 3.62 1.12 -0.85; O 111: 1.89 -2.92 -1.77; In 29: 2.53 -0.31 3.04; O 134: -3.51 -1.83 -0.47", "about_this_form": ["In r²SCAN this form's highest filled level lies 0.3 to 0.7 eV under the conduction edge. "], "nuclei": [{"nucleus": "¹⁷O of atom 101", "is": "the most changed O within 4 Å", "neighbours_(and_how_many_O_each_metal_has)": "Ga at 1.90 Å (4 O), In at 2.28 Å (5 O), In at 2.34 Å (6 O), In at 2.35 Å (5 O)", "from_the_defect_Å": 2.48, "in_the_perfect_film": "Ga at 1.86 Å (4 O), In at 2.19 Å (6 O), In at 2.36 Å (6 O), In at 2.54 Å (6 O)", "moved_from_there_Å": 0.2, "in_the_perfect_film_in_r²SCAN": {"C_Q_MHz": -2.97, "η": 0.43}, "C_Q_MHz": {"r²SCAN": -1.98, "LAK": -1.93, "HSE06": -2.03}, "η": {"r²SCAN": 0.32, "LAK": 0.32, "HSE06": 0.26}}, {"nucleus": "¹¹⁵In of atom 34", "is": "a metal with a share of the trapped electrons", "neighbours": "O at 2.08, 2.13 and 2.18 Å; nearest metal In at 2.92 Å", "from_the_defect_Å": 1.67, "in_the_perfect_film": "O at 2.05, 2.08, 2.10, 2.11 and 2.26 Å; nearest metal In at 3.12 Å", "moved_from_there_Å": 0.5, "s_electrons_gained_in_r²SCAN": 0.16, "in_the_perfect_film_in_r²SCAN": {"C_Q_MHz": -140, "η": 0.74}, "C_Q_MHz": {"r²SCAN": -208, "LAK": -227, "HSE06": -226}, "η": {"r²SCAN": 0.61, "LAK": 0.54, "HSE06": 0.58}}], "other_atoms_within_4_Å": {"columns": "the atom (and its neighbours), its distance from the defect in Å, C_Q in MHz in the perfect film in r²SCAN, the same here in r²SCAN, LAK and HSE06, and η here in r²SCAN", "rows": ["In 1 (5 O, was 6 O) 2.07 208 240 233 247 0.73", "In 3 (5 O, was 6 O) 2.14 273 227 223 237 0.05", "In 20 (5 O, was 6 O) 2.26 243 -192 -189 -205 0.80", "O 124 (In3Zn) 2.49 2.83 4.16 3.89 4.32 0.69", "O 152 (In4) 2.63 3.08 2.55 2.26 2.69 0.41", "O 161 (In2Ga) 2.97 5.22 5.23 4.84 5.46 0.29", "O 138 (In2Ga) 3.06 4.58 4.84 4.44 5.14 0.38", "O 94 (In3) 3.08 6.18 5.88 5.40 6.17 0.47", "O 76 (InGa2) 3.18 4.14 4.34 4.10 4.49 0.52", "O 97 (InGaZn) 3.19 3.99 4.06 3.84 4.20 0.43", "O 99 (In2Ga, was In3Ga) 3.27 -1.97 -2.21 -2.06 2.33 0.95", "Ga 51 (4 O) 3.28 19.0 -17.6 -17.7 -18.3 0.71", "O 156 (In2Zn, was In3) 3.32 -5.15 5.40 4.97 5.63 0.41", "O 146 (In3Zn) 3.43 -1.11 1.14 1.12 1.18 0.43", "In 28 (5 O) 3.88 282 263 260 280 0.56", "O 111 (In4) 3.90 2.90 2.72 2.45 3.00 0.75", "In 29 (5 O, was 6 O) 3.96 260 248 246 261 0.41", "O 134 (In3Zn) 3.99 2.40 2.74 2.50 2.97 0.51"]}, "run_times": ["r²SCAN ground state, with core levels and field gradients, in VASP, 2 runs (173 to 174 atoms): 626 to 703 s each on 16 vCPUs (Intel Xeon).", "LAK ground state, with core levels and field gradients, in VASP (173 atoms): 541 s on 16 vCPUs (AMD EPYC).", "HSE06 ground state, with core levels and field gradients, in VASP (173 atoms): 3,340 s on 16 vCPUs (AMD EPYC)."]}